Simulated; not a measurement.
{"material": "amorphous SrO on Ga₂AsSb", "family": "amorphous insulators on silicon, germanium and other cubic channels", "design": {"channel": "Ga2AsSb", "host": "Sr", "guest": null, "share": 0.4, "nitrogen": 0}, "what": "one periodic stack of amorphous SrO and Ga₂AsSb(001), with two interfaces", "formula": "Ga48Sr69As20O81Sb20", "method": "A stack is periodic, with two abrupt interfaces on Ga₂AsSb(001), and has no native oxide, interlayer, hydrogen or fixed charge. Both of the channel's faces end in Ga. The insulator has just enough extra anions to take the electrons of the faces' cut bonds. The channel is an unstrained, ordered cell of eight atoms, and not a random alloy. The insulator was melted and quenched between the faces by the learned potential PET-MAD, with every mass set to 25 u, under restraints that keep the channel whole, its back bonds free of anions, the anions apart and the film unpolarised. Then r²SCAN relaxed it for up to about eight steps at one k-point, with the channel's inner planes held, and lined up the two sides by the potentials at their atoms. The insulator's edges are medians over 6 cells of the glass alone, which PET-MAD quenched and r²SCAN relaxed. They are from PBE0 with 1/ε∞ of exact exchange, in one snapshot of PET-MAD's zero-point and 300 K vibrations. The channel's edges are HSE06's at r²SCAN's lattice, with the valence edge raised as spin–orbit coupling raises r²SCAN's. The code is our DFT code, but for the channel's lattice and spin–orbit shift and the glass's ε∞, which are VASP's.", "check_against_measurements": {"summary": "This method failed its check, against internal photoemission from one group on 12 channels and photoemission from seven groups on silicon. Between channels, a change in the insulator's conduction edge over the channel's valence edge was 0.68 eV off (root mean square), where 0.5 was allowed and predicting no change gives 0.70. A change of insulator was 0.69 eV off for electrons, against 0.64, and 0.87 for holes, against 0.92. Without silica, both were about twice as far off as predicting no change. Against internal photoemission, the conduction edges of insulators other than silica lay 0.5 eV too low on silicon, on average, and 0.5 eV too high on germanium. Barriers for holes were 0.7 eV too high on average, and Al₂O₃'s and HfO₂'s on silicon 0.9 to 2.3 eV too high. Nine of the alloy channels weren't compared, SiGe among them. The channel's gap, which the barrier for electrons subtracts, is unchecked, as are the density, the permittivity and the bonds.", "properties": {}}, "caveats": ["The potential feels no long-range field, and it sets where the ions near the interface end up, and so the interface's dipole. Melting eight pairs again in r²SCAN moved their mean barriers by up to 0.7 eV, and the standard errors leave that out.", "A stack has a gap if r²SCAN gives it over 0.3 eV at its one k-point. The others are averaged in, and the mean is unsound if they are the majority.", "By our own rule, a cell is partly crystallised if its cations' strongest Bragg peak is over half a perfect crystal's. Glassy ones have 0.15 to 0.4 of it, and some lie between.", "The hybrid's gaps of these glasses can miss those of real films by about 2 eV either way. Silica's is 9.9 eV against a measured 8.9 (Afanas'ev and Stesmans, 2000)."], "this_stack": {"electron_barrier_ev": 1.775, "hole_barrier_ev": 1.945, "r2scan_gap_at_one_k_point_ev": 1.21}, "mean_of_all_stacks": {"electron_barrier_ev": 1.545, "hole_barrier_ev": 2.175, "percent_with_a_gap": 100.0}, "partly_crystallised": false, "strongest_bragg_peak_of_the_cations": 0.281, "mean_atom_of_the_channel_faces": {"bonds_to_insulator_anions": 2.0, "bonds_to_insulator_cations": 0.0, "bonds_along_the_face": 0.0, "share_with_under_four_bonds": 0.0}, "largest_force_left_ev_angstrom": 0.126, "quench_ps": 13.8, "structure_from_learned_potential": {"lattice_angstrom": [[11.814, 0.0, 0.0], [0.0, 11.814, 0.0], [0.0, 0.0, 37.928]], "sites_fractional": [["Ga", 0.0306, 0.0412, 0.3932], ["Ga", 0.2336, 0.2541, 0.392], ["Ga", 0.9955, 0.4802, 0.391], ["Ga", 0.2775, 0.7927, 0.3956], ["Ga", 0.4807, 0.9882, 0.3937], ["Ga", 0.7692, 0.2907, 0.3909], ["Ga", 0.5347, 0.537, 0.3906], ["Ga", 0.7351, 0.7529, 0.3904], ["As", 0.126, 0.3783, 0.3498], ["Sb", 0.3787, 0.1362, 0.3537], ["As", 0.1347, 0.8912, 0.3546], ["Sb", 0.3732, 0.6352, 0.3531], ["As", 0.6323, 0.3908, 0.3512], ["Sb", 0.8721, 0.1315, 0.3529], ["As", 0.6222, 0.8825, 0.352], ["Sb", 0.8849, 0.6345, 0.3536], ["Ga", 0.0096, 0.2507, 0.3119], ["Ga", 0.247, 0.009, 0.3125], ["Ga", 0.0174, 0.7582, 0.3134], ["Ga", 0.2432, 0.5043, 0.3121], ["Ga", 0.5155, 0.2567, 0.3129], ["Ga", 0.7408, 0.0024, 0.3125], ["Ga", 0.5117, 0.7531, 0.3124], ["Ga", 0.749, 0.5092, 0.3118], ["As", 0.125, 0.125, 0.2725], ["Sb", 0.375, 0.375, 0.2725], ["As", 0.125, 0.625, 0.2725], ["Sb", 0.375, 0.875, 0.2725], ["As", 0.625, 0.125, 0.2725], ["Sb", 0.875, 0.375, 0.2725], ["As", 0.625, 0.625, 0.2725], ["Sb", 0.875, 0.875, 0.2725], ["Ga", 0.0087, 0.0, 0.2336], ["Ga", 0.2413, 0.25, 0.2336], ["Ga", 0.0087, 0.5, 0.2336], ["Ga", 0.2413, 0.75, 0.2336], ["Ga", 0.5087, 0.0, 0.2336], ["Ga", 0.7413, 0.25, 0.2336], ["Ga", 0.5087, 0.5, 0.2336], ["Ga", 0.7413, 0.75, 0.2336], ["As", 0.125, 0.375, 0.1947], ["Sb", 0.375, 0.125, 0.1947], ["As", 0.125, 0.875, 0.1947], ["Sb", 0.375, 0.625, 0.1947], ["As", 0.625, 0.375, 0.1947], ["Sb", 0.875, 0.125, 0.1947], ["As", 0.625, 0.875, 0.1947], ["Sb", 0.875, 0.625, 0.1947], ["Ga", 0.0087, 0.25, 0.1557], ["Ga", 0.2413, 0.0, 0.1557], ["Ga", 0.0087, 0.75, 0.1557], ["Ga", 0.2413, 0.5, 0.1557], ["Ga", 0.5087, 0.25, 0.1557], ["Ga", 0.7413, 0.0, 0.1557], ["Ga", 0.5087, 0.75, 0.1557], ["Ga", 0.7413, 0.5, 0.1557], ["As", 0.125, 0.125, 0.1168], ["Sb", 0.375, 0.375, 0.1168], ["As", 0.125, 0.625, 0.1168], ["Sb", 0.375, 0.875, 0.1168], ["As", 0.625, 0.125, 0.1168], ["Sb", 0.875, 0.375, 0.1168], ["As", 0.625, 0.625, 0.1168], ["Sb", 0.875, 0.875, 0.1168], ["Ga", 0.0113, 0.0002, 0.0766], ["Ga", 0.2413, 0.2468, 0.0773], ["Ga", 0.0105, 0.502, 0.0777], ["Ga", 0.241, 0.7476, 0.0774], ["Ga", 0.5111, 0.0012, 0.0771], ["Ga", 0.7435, 0.2454, 0.0766], ["Ga", 0.5131, 0.4993, 0.0779], ["Ga", 0.7422, 0.7468, 0.0765], ["As", 0.124, 0.3747, 0.0394], ["Sb", 0.3756, 0.1224, 0.0368], ["As", 0.1285, 0.8743, 0.0369], ["Sb", 0.3796, 0.6244, 0.0393], ["As", 0.6253, 0.3696, 0.0379], ["Sb", 0.8825, 0.1259, 0.035], ["As", 0.6317, 0.8792, 0.0371], ["Sb", 0.8775, 0.6214, 0.0352], ["Ga", 0.9934, 0.2746, 0.9961], ["Ga", 0.2645, 0.9772, 0.9968], ["Ga", 0.9936, 0.7757, 0.997], ["Ga", 0.2692, 0.471, 0.0028], ["Ga", 0.4901, 0.2664, 0.9975], ["Ga", 0.7749, 0.9799, 0.9956], ["Ga", 0.485, 0.7777, 0.0014], ["Ga", 0.7648, 0.4596, 0.9982], ["Sr", 0.7542, 0.2164, 0.9323], ["Sr", 0.2521, 0.7315, 0.9438], ["Sr", 0.0925, 0.4208, 0.6846], ["Sr", 0.4138, 0.0381, 0.6888], ["Sr", 0.3266, 0.9289, 0.8706], ["O", 0.2714, 0.3204, 0.434], ["Sr", 0.3692, 0.6108, 0.8367], ["Sr", 0.6536, 0.8614, 0.702], ["O", 0.949, 0.5002, 0.8982], ["Sr", 0.8575, 0.9064, 0.616], ["Sr", 0.817, 0.0915, 0.6902], ["Sr", 0.085, 0.4164, 0.5861], ["O", 0.1219, 0.5502, 0.6318], ["O", 0.0254, 0.7811, 0.4923], ["Sr", 0.5315, 0.4507, 0.6654], ["Sr", 0.8184, 0.7857, 0.4973], ["O", 0.528, 0.9457, 0.8911], ["O", 0.7173, 0.4146, 0.6872], ["Sr", 0.9505, 0.1804, 0.5689], ["O", 0.4132, 0.4027, 0.8163], ["O", 0.1211, 0.1578, 0.4074], ["O", 0.7988, 0.1111, 0.6172], ["O", 0.4698, 0.7976, 0.5096], ["Sr", 0.4844, 0.3337, 0.8711], ["O", 0.4491, 0.8818, 0.724], ["Sr", 0.4291, 0.6897, 0.7012], ["O", 0.3728, 0.8709, 0.9824], ["O", 0.2233, 0.0298, 0.9532], ["Sr", 0.2376, 0.7957, 0.6463], ["Sr", 0.0251, 0.3009, 0.8875], ["Sr", 0.0093, 0.0421, 0.8417], ["Sr", 0.838, 0.9495, 0.7735], ["O", 0.8797, 0.3889, 0.4094], ["O", 0.3756, 0.3687, 0.9849], ["Sr", 0.8283, 0.3391, 0.7314], ["Sr", 0.0031, 0.7848, 0.7301], ["O", 0.7263, 0.5986, 0.4981], ["Sr", 0.5034, 0.8188, 0.786], ["Sr", 0.7232, 0.4905, 0.4463], ["O", 0.7029, 0.9511, 0.492], ["O", 0.8806, 0.3676, 0.5869], ["Sr", 0.76, 0.5981, 0.7178], ["Sr", 0.289, 0.5281, 0.4335], ["Sr", 0.5123, 0.5949, 0.5098], ["Sr", 0.8175, 0.5352, 0.5574], ["Sr", 0.4368, 0.0642, 0.5038], ["O", 0.3135, 0.8757, 0.8123], ["O", 0.9667, 0.5763, 0.7138], ["O", 0.2397, 0.1019, 0.7238], ["O", 0.5433, 0.041, 0.4347], ["O", 0.0373, 0.7221, 0.9531], ["O", 0.887, 0.8794, 0.9798], ["Sr", 0.7355, 0.4956, 0.892], ["Sr", 0.2652, 0.2395, 0.942], ["O", 0.0542, 0.8449, 0.6243], ["O", 0.7709, 0.7425, 0.8962], ["O", 0.399, 0.8706, 0.4136], ["Sr", 0.7364, 0.956, 0.8848], ["Sr", 0.439, 0.8797, 0.5742], ["Sr", 0.0263, 0.5014, 0.9553], ["Sr", 0.9906, 0.5199, 0.7809], ["Sr", 0.7554, 0.0427, 0.4394], ["Sr", 0.1711, 0.9836, 0.5821], ["O", 0.2409, 0.2842, 0.8822], ["O", 0.4107, 0.6526, 0.7703], ["Sr", 0.0367, 0.751, 0.5648], ["O", 0.0153, 0.5578, 0.5463], ["Sr", 0.0595, 0.0185, 0.4978], ["O", 0.208, 0.732, 0.4339], ["O", 0.918, 0.1196, 0.9005], ["O", 0.8679, 0.358, 0.9795], ["Sr", 0.318, 0.2946, 0.7262], ["Sr", 0.7083, 0.0086, 0.5502], ["Sr", 0.3201, 0.2288, 0.6131], ["Sr", 0.1265, 0.7835, 0.8189], ["O", 0.1737, 0.5729, 0.8114], ["O", 0.7867, 0.815, 0.4317], ["O", 0.9401, 0.9697, 0.5533], ["O", 0.5698, 0.6783, 0.8299], ["O", 0.4499, 0.2673, 0.5001], ["O", 0.0731, 0.2819, 0.9552], ["Sr", 0.493, 0.2686, 0.4394], ["O", 0.1517, 0.3786, 0.7517], ["Sr", 0.6208, 0.6905, 0.6147], ["Sr", 0.499, 0.5182, 0.9552], ["O", 0.9541, 0.7151, 0.7928], ["Sr", 0.5666, 0.8344, 0.4561], ["Sr", 0.5092, 0.0078, 0.9487], ["O", 0.3059, 0.3773, 0.5704], ["Sr", 0.2638, 0.336, 0.5093], ["O", 0.0762, 0.8838, 0.8782], ["O", 0.2511, 0.2899, 0.6683], ["O", 0.9733, 0.2444, 0.6927], ["Sr", 0.1251, 0.1306, 0.6655], ["Sr", 0.0266, 0.9874, 0.9335], ["Sr", 0.5124, 0.3347, 0.5608], ["O", 0.3333, 0.7395, 0.8886], ["O", 0.8639, 0.896, 0.6947], ["O", 0.5163, 0.0804, 0.5603], ["O", 0.289, 0.5521, 0.4961], ["O", 0.0667, 0.501, 0.4334], ["O", 0.6372, 0.6438, 0.4082], ["O", 0.1194, 0.1745, 0.6023], ["O", 0.2467, 0.7741, 0.5687], ["O", 0.2505, 0.9893, 0.5199], ["O", 0.7046, 0.2579, 0.4335], ["Sr", 0.2545, 0.9211, 0.7522], ["Sr", 0.2692, 0.7914, 0.5016], ["O", 0.0524, 0.9586, 0.7786], ["O", 0.639, 0.8861, 0.5973], ["Sr", 0.5322, 0.496, 0.7746], ["O", 0.6165, 0.056, 0.6836], ["O", 0.7123, 0.0139, 0.9529], ["Sr", 0.0366, 0.291, 0.4487], ["O", 0.8403, 0.6926, 0.5992], ["Sr", 0.7577, 0.6779, 0.8084], ["O", 0.2288, 0.5383, 0.9618], ["Sr", 0.5422, 0.7309, 0.8901], ["Sr", 0.7454, 0.7279, 0.9581], ["O", 0.8352, 0.1533, 0.7568], ["O", 0.9747, 0.9962, 0.4363], ["O", 0.5499, 0.2911, 0.6224], ["Sr", 0.2114, 0.3634, 0.8203], ["O", 0.8098, 0.0172, 0.8308], ["O", 0.708, 0.5219, 0.9578], ["Sr", 0.593, 0.0834, 0.6218], ["O", 0.3202, 0.9987, 0.6311], ["Sr", 0.0854, 0.5852, 0.4909], ["O", 0.5431, 0.5434, 0.5693], ["O", 0.6223, 0.6687, 0.6788], ["O", 0.7002, 0.3007, 0.8761], ["O", 0.012, 0.2504, 0.8226], ["O", 0.0593, 0.2311, 0.5069], ["O", 0.7022, 0.7888, 0.7601], ["O", 0.5296, 0.2176, 0.9534], ["Sr", 0.0519, 0.1715, 0.7563], ["Sr", 0.8005, 0.2195, 0.8222], ["Sr", 0.7669, 0.3105, 0.6332], ["Sr", 0.3254, 0.5838, 0.5872], ["Sr", 0.2451, 0.5774, 0.7494], ["O", 0.5061, 0.4765, 0.4347], ["O", 0.4226, 0.4707, 0.7186], ["O", 0.542, 0.725, 0.9596], ["O", 0.7718, 0.4894, 0.7761], ["Sr", 0.9696, 0.6644, 0.6474], ["O", 0.1998, 0.7555, 0.7133], ["Sr", 0.0081, 0.7929, 0.4287], ["O", 0.4107, 0.6895, 0.6343], ["O", 0.5237, 0.5116, 0.8959], ["Sr", 0.9697, 0.7049, 0.8899]]}, "structure_after_r2scan": {"lattice_angstrom": [[11.814, 0.0, 0.0], [0.0, 11.814, 0.0], [0.0, 0.0, 37.928]], "sites_fractional": [["Ga", 0.0251, 0.0312, 0.3925], ["Ga", 0.2298, 0.2464, 0.3907], ["Ga", 0.9869, 0.4739, 0.3898], ["Ga", 0.2727, 0.7842, 0.3942], ["Ga", 0.4796, 0.9788, 0.3918], ["Ga", 0.7626, 0.2814, 0.3899], ["Ga", 0.5257, 0.5267, 0.3892], ["Ga", 0.7284, 0.7435, 0.3894], ["As", 0.1219, 0.3737, 0.3492], ["Sb", 0.3783, 0.1318, 0.3529], ["As", 0.1322, 0.887, 0.3537], ["Sb", 0.3689, 0.6297, 0.3518], ["As", 0.6294, 0.3864, 0.35], ["Sb", 0.8691, 0.1256, 0.3521], ["As", 0.6193, 0.8762, 0.3507], ["Sb", 0.8822, 0.6312, 0.3524], ["Ga", 0.0068, 0.2469, 0.3118], ["Ga", 0.2449, 0.0068, 0.3124], ["Ga", 0.0165, 0.7567, 0.3132], ["Ga", 0.2392, 0.5002, 0.3119], ["Ga", 0.5139, 0.2544, 0.3125], ["Ga", 0.7379, 0.9987, 0.3123], ["Ga", 0.5083, 0.7487, 0.312], ["Ga", 0.7466, 0.5065, 0.3116], ["As", 0.125, 0.125, 0.2725], ["Sb", 0.375, 0.375, 0.2725], ["As", 0.125, 0.625, 0.2725], ["Sb", 0.375, 0.875, 0.2725], ["As", 0.625, 0.125, 0.2725], ["Sb", 0.875, 0.375, 0.2725], ["As", 0.625, 0.625, 0.2725], ["Sb", 0.875, 0.875, 0.2725], ["Ga", 0.0087, 0.0, 0.2336], ["Ga", 0.2413, 0.25, 0.2336], ["Ga", 0.0087, 0.5, 0.2336], ["Ga", 0.2413, 0.75, 0.2336], ["Ga", 0.5087, 0.0, 0.2336], ["Ga", 0.7413, 0.25, 0.2336], ["Ga", 0.5087, 0.5, 0.2336], ["Ga", 0.7413, 0.75, 0.2336], ["As", 0.125, 0.375, 0.1947], ["Sb", 0.375, 0.125, 0.1947], ["As", 0.125, 0.875, 0.1947], ["Sb", 0.375, 0.625, 0.1947], ["As", 0.625, 0.375, 0.1947], ["Sb", 0.875, 0.125, 0.1947], ["As", 0.625, 0.875, 0.1947], ["Sb", 0.875, 0.625, 0.1947], ["Ga", 0.0087, 0.25, 0.1557], ["Ga", 0.2413, 0.0, 0.1557], ["Ga", 0.0087, 0.75, 0.1557], ["Ga", 0.2413, 0.5, 0.1557], ["Ga", 0.5087, 0.25, 0.1557], ["Ga", 0.7413, 0.0, 0.1557], ["Ga", 0.5087, 0.75, 0.1557], ["Ga", 0.7413, 0.5, 0.1557], ["As", 0.125, 0.125, 0.1168], ["Sb", 0.375, 0.375, 0.1168], ["As", 0.125, 0.625, 0.1168], ["Sb", 0.375, 0.875, 0.1168], ["As", 0.625, 0.125, 0.1168], ["Sb", 0.875, 0.375, 0.1168], ["As", 0.625, 0.625, 0.1168], ["Sb", 0.875, 0.875, 0.1168], ["Ga", 0.0101, 0.0004, 0.0769], ["Ga", 0.2401, 0.2474, 0.0773], ["Ga", 0.0103, 0.5018, 0.0779], ["Ga", 0.2402, 0.7467, 0.0779], ["Ga", 0.5102, 0.0018, 0.0773], ["Ga", 0.7417, 0.2455, 0.0766], ["Ga", 0.5133, 0.4983, 0.078], ["Ga", 0.7403, 0.7465, 0.0769], ["As", 0.1203, 0.3731, 0.0394], ["Sb", 0.372, 0.1204, 0.0368], ["As", 0.1223, 0.8692, 0.0382], ["Sb", 0.3757, 0.6198, 0.0399], ["As", 0.6192, 0.3655, 0.0378], ["Sb", 0.8776, 0.1228, 0.0353], ["As", 0.6254, 0.8747, 0.0378], ["Sb", 0.871, 0.6156, 0.036], ["Ga", 0.9838, 0.2753, 0.997], ["Ga", 0.2571, 0.9707, 0.9989], ["Ga", 0.9849, 0.77, 0.9985], ["Ga", 0.2648, 0.4687, 0.002], ["Ga", 0.4829, 0.2651, 0.996], ["Ga", 0.7664, 0.9742, 0.9971], ["Ga", 0.477, 0.7735, 0.0015], ["Ga", 0.7541, 0.458, 0.9976], ["Sr", 0.7477, 0.2063, 0.9364], ["Sr", 0.2425, 0.7337, 0.943], ["Sr", 0.0773, 0.4039, 0.6805], ["Sr", 0.3814, 0.0067, 0.6882], ["Sr", 0.3157, 0.9091, 0.867], ["O", 0.2649, 0.3086, 0.4333], ["Sr", 0.3837, 0.5797, 0.8409], ["Sr", 0.6258, 0.8343, 0.6999], ["O", 0.9372, 0.4949, 0.8979], ["Sr", 0.8271, 0.8759, 0.6279], ["Sr", 0.7779, 0.0817, 0.6958], ["Sr", 0.055, 0.378, 0.5778], ["O", 0.1062, 0.5105, 0.6255], ["O", 0.014, 0.7582, 0.4913], ["Sr", 0.5077, 0.4069, 0.6679], ["Sr", 0.807, 0.7651, 0.494], ["O", 0.5142, 0.9482, 0.8906], ["O", 0.6862, 0.3727, 0.6945], ["Sr", 0.9077, 0.1435, 0.5749], ["O", 0.4129, 0.365, 0.8195], ["O", 0.1169, 0.1486, 0.4041], ["O", 0.7796, 0.0848, 0.6218], ["O", 0.4511, 0.7836, 0.5089], ["Sr", 0.4938, 0.3048, 0.8748], ["O", 0.4186, 0.845, 0.7215], ["Sr", 0.4015, 0.6534, 0.6996], ["O", 0.365, 0.8671, 0.9831], ["O", 0.2092, 0.0208, 0.9559], ["Sr", 0.2002, 0.7656, 0.6486], ["Sr", 0.0038, 0.2857, 0.8897], ["Sr", 0.999, 0.0276, 0.8449], ["Sr", 0.8311, 0.9283, 0.7736], ["O", 0.871, 0.3826, 0.4074], ["O", 0.3687, 0.3659, 0.9828], ["Sr", 0.8402, 0.3328, 0.731], ["Sr", 0.9703, 0.7314, 0.7255], ["O", 0.7033, 0.5883, 0.4954], ["Sr", 0.4872, 0.7866, 0.7836], ["Sr", 0.7081, 0.4765, 0.4448], ["O", 0.6861, 0.9274, 0.4926], ["O", 0.8528, 0.3446, 0.5872], ["Sr", 0.7271, 0.5664, 0.7183], ["Sr", 0.2788, 0.5178, 0.4337], ["Sr", 0.4939, 0.5803, 0.5111], ["Sr", 0.7769, 0.5111, 0.5553], ["Sr", 0.4227, 0.0328, 0.508], ["O", 0.2981, 0.8432, 0.8093], ["O", 0.9219, 0.5487, 0.7], ["O", 0.2051, 0.0712, 0.7234], ["O", 0.5409, 0.0282, 0.433], ["O", 0.0287, 0.7193, 0.9543], ["O", 0.8793, 0.8748, 0.9816], ["Sr", 0.7251, 0.4861, 0.8933], ["Sr", 0.2502, 0.2256, 0.9437], ["O", 0.0174, 0.8013, 0.6262], ["O", 0.7621, 0.7479, 0.8998], ["O", 0.3953, 0.8623, 0.4102], ["Sr", 0.7284, 0.9591, 0.8857], ["Sr", 0.4049, 0.8559, 0.5868], ["Sr", 0.0225, 0.4974, 0.9547], ["Sr", 0.9839, 0.4747, 0.7941], ["Sr", 0.7469, 0.0295, 0.4418], ["Sr", 0.1399, 0.9557, 0.5822], ["O", 0.2122, 0.2539, 0.8844], ["O", 0.4149, 0.6074, 0.7717], ["Sr", 0.997, 0.7366, 0.5631], ["O", 0.9822, 0.5395, 0.546], ["Sr", 0.0451, 0.017, 0.499], ["O", 0.2048, 0.7237, 0.4325], ["O", 0.9048, 0.1001, 0.9035], ["O", 0.8597, 0.3582, 0.9794], ["Sr", 0.281, 0.2639, 0.7256], ["Sr", 0.6798, 0.9448, 0.5543], ["Sr", 0.291, 0.2043, 0.6122], ["Sr", 0.1152, 0.7543, 0.8202], ["O", 0.1704, 0.5382, 0.817], ["O", 0.7808, 0.8055, 0.4302], ["O", 0.9227, 0.947, 0.5525], ["O", 0.567, 0.6807, 0.8328], ["O", 0.4407, 0.2377, 0.5012], ["O", 0.0621, 0.2808, 0.9559], ["Sr", 0.4853, 0.2485, 0.4408], ["O", 0.1143, 0.3582, 0.7509], ["Sr", 0.5914, 0.6566, 0.615], ["Sr", 0.4798, 0.5197, 0.9517], ["O", 0.9487, 0.6767, 0.7898], ["Sr", 0.5525, 0.8178, 0.4556], ["Sr", 0.4974, 0.0026, 0.949], ["O", 0.2855, 0.3524, 0.5689], ["Sr", 0.2554, 0.3144, 0.507], ["O", 0.075, 0.8666, 0.8791], ["O", 0.2211, 0.2593, 0.6679], ["O", 0.9342, 0.2405, 0.6815], ["Sr", 0.0856, 0.1097, 0.6652], ["Sr", 0.018, 0.9706, 0.9358], ["Sr", 0.4953, 0.3127, 0.5624], ["O", 0.3351, 0.7255, 0.8892], ["O", 0.8357, 0.887, 0.6959], ["O", 0.5005, 0.04, 0.5641], ["O", 0.2727, 0.5326, 0.4965], ["O", 0.0586, 0.4936, 0.432], ["O", 0.6293, 0.6337, 0.406], ["O", 0.0879, 0.1471, 0.6016], ["O", 0.2121, 0.7528, 0.5689], ["O", 0.2277, 0.9739, 0.5218], ["O", 0.6978, 0.2462, 0.4321], ["Sr", 0.2237, 0.8884, 0.7515], ["Sr", 0.248, 0.7749, 0.5044], ["O", 0.0388, 0.9447, 0.7851], ["O", 0.6077, 0.8582, 0.6093], ["Sr", 0.5184, 0.4397, 0.7709], ["O", 0.583, 0.0318, 0.6868], ["O", 0.7, 0.0065, 0.9549], ["Sr", 0.0279, 0.2796, 0.4453], ["O", 0.8021, 0.6755, 0.5946], ["Sr", 0.7447, 0.6513, 0.8056], ["O", 0.2248, 0.5395, 0.9615], ["Sr", 0.5418, 0.7382, 0.8908], ["Sr", 0.7348, 0.7257, 0.9607], ["O", 0.8337, 0.1396, 0.7568], ["O", 0.972, 0.9881, 0.436], ["O", 0.5132, 0.2627, 0.6238], ["Sr", 0.2123, 0.3342, 0.8268], ["O", 0.8028, 0.0081, 0.8302], ["O", 0.6922, 0.5191, 0.9579], ["Sr", 0.5753, 0.0667, 0.6246], ["O", 0.2859, 0.9639, 0.6312], ["Sr", 0.0678, 0.5611, 0.4923], ["O", 0.5536, 0.5105, 0.5664], ["O", 0.5924, 0.6304, 0.6784], ["O", 0.7015, 0.2868, 0.8789], ["O", 0.9968, 0.244, 0.8239], ["O", 0.0533, 0.2284, 0.5037], ["O", 0.692, 0.7608, 0.7569], ["O", 0.525, 0.2141, 0.9523], ["Sr", 0.039, 0.1454, 0.7622], ["Sr", 0.7881, 0.2107, 0.8201], ["Sr", 0.7706, 0.2891, 0.6398], ["Sr", 0.2749, 0.5585, 0.5887], ["Sr", 0.2345, 0.546, 0.7555], ["O", 0.4952, 0.4623, 0.4323], ["O", 0.39, 0.4325, 0.7192], ["O", 0.5326, 0.7241, 0.9594], ["O", 0.7604, 0.4572, 0.7795], ["Sr", 0.937, 0.6093, 0.6369], ["O", 0.1741, 0.712, 0.7158], ["Sr", 0.0065, 0.7824, 0.429], ["O", 0.3772, 0.6697, 0.6318], ["O", 0.5145, 0.4941, 0.8929], ["Sr", 0.9552, 0.7007, 0.8926]]}, "definitions": "The barrier for holes is the channel's valence edge less the insulator's, and that for electrons is the insulator's conduction edge less the channel's. By our own rule, the glass's valence edge passes over one filled level for every 20 anions, which in oxides usually puts it 0.2 to 0.7 eV under the highest, and with nitrogen can put it further. Its conduction edge passes over up to as many empty levels that are spread over fewer than ten atoms.", "run_times": ["r²SCAN and HSE06 on the channel's crystal in our DFT code (8 atoms): 91 s on 16 vCPUs (AMD EPYC).", "melt, quench and vibrations of the glass with PET-MAD, 6 runs (100 atoms): 852 to 1,405 s each on 4 vCPUs (AMD EPYC, Intel Xeon).", "r²SCAN relaxation of the glass in our DFT code, 6 runs (100 atoms): 129 to 1,080 s each on 16 vCPUs (AMD EPYC, Intel Xeon).", "levels of the glass in our DFT code, once with HSE06 and twice with dielectric-dependent PBE0, 6 runs (100 atoms): 289 to 394 s each on 16 vCPUs (AMD EPYC, Intel Xeon).", "melt and quench of the insulator on the channel with PET-MAD, 10 runs (238 atoms): 481 to 1,555 s each on 16 vCPUs (AMD EPYC, Intel Xeon).", "r²SCAN relaxation of the stack in our DFT code, 10 runs (238 atoms): 378 to 1,192 s each on 16 vCPUs (AMD EPYC, Intel Xeon)."]}